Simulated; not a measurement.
{"formula": "(NH4)4Rh(NO3)Cl6", "space_group": "R32", "property": "Bader charges", "method": {"name": "r²SCAN+rVV10, with Bader's analysis of the density", "program": "our DFT code", "known_error": "In our tests on over 100 crystals, our DFT code's and VASP's mean charges of an element differed by 0.01 e in the median, and by about 0.3 e at most, in perchlorates, where our DFT code's match a calculation with all the electrons."}, "notes": ["Sites are numbered by element in the order of the structure's list, and are given only where an element's atoms differ by 0.05 e or more.", "A Bader charge is not an oxidation state: in a salt it's usually smaller, and in an alloy it also counts how the atoms share the space.", "Our own script averages the atoms' charges, and gives any maximum of the density on a bond between two like atoms of a non-metal or metalloid to those atoms.", "The remaining notes are on the crystal's structure and ground state.", "In a crystal of molecules, the gap in r²SCAN+rVV10 was typically 35 to 45% narrower than by G₀W₀ in our tests."], "values": {"mean_charges_e": {"Rh": 1.02, "O": -0.59, "N": -0.75, "H": 0.5, "Cl": -0.58}, "charges_of_unlike_sites_e": {"N1": 0.88, "N2": -1.16, "N3": -1.15}, "mean_basin_volumes_Å3": {"Rh": 13.2, "O": 15.6, "N": 12.6, "H": 2.7, "Cl": 27.3}}, "structure": {"cell": {"a": 6.821, "c": 24.566}, "sites": [["Rh", "3a", 0, 0, 0], ["O", "9e", 0.8163, 0, 0.5], ["N", "3b", 0, 0, 0.5], ["N", "6c", 0, 0, 0.1674], ["N", "6c", 0, 0, 0.379], ["H", "6c", 0, 0, 0.1256], ["H", "6c", 0, 0, 0.3372], ["H", "18f", 0.0015, 0.1445, 0.3916], ["H", "18f", 0.091, 0.1646, 0.1805], ["Cl", "18f", 0.0132, 0.4995, 0.6094]], "relaxed_in": "r²SCAN+rVV10", "starting_structure": "a measured one from the Crystallography Open Database"}, "ground_state": {"method": "r²SCAN+rVV10", "program": "our DFT code", "energy_above_hull_meV_per_atom": 97, "magnetic_order": "none"}, "run_times": {"this_property": ["Our DFT code, r²SCAN+rVV10 single point with Bader charges (31 atoms, 196 k-points): 19 s on 16 vCPUs (Intel Xeon)."]}}